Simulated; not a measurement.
{"formula": "WCr3", "space_group": "P4/mmm", "property": "orbital make-up of the electronic states", "method": {"name": "r²SCAN, with Löwdin's projections of the states", "program": "our DFT code", "known_error": "In our tests on 61 crystals, our DFT code and VASP agreed within 0.05 eV on a centre and 1 point on a share nine times in ten, but another choice of orbitals often changes a share by 10 to 60% of itself, and typically moves a centre by 0.1 eV, or by 0.3 for an early metal's d and 0.7 for a metal's p."}, "notes": ["Our DFT code projects the states on free atoms' orbitals, made orthogonal by Löwdin's method, and our own script averages over energy, so counts and shares are approximate.", "A shell's centre is the mean energy of the middle 80% of its filled states, over all its element's atoms, and its marks are the means around their 10% and 90% points. Its count includes its share of the bonds, so a formally empty shell has one too.", "Energies are from the Fermi level, and states are counted down to −17 eV. A shell may have gaps between its marks, so its centre is a mean and needn't be a level. Weight in a distant band can pull a mark far out, and the centre too.", "Densities of states are of both spins, and are converged to about 5%, except beside narrow peaks and in dips. Those at the Fermi level are averaged over about 0.1 eV, so beside a steep edge they take in its tail.", "The rest of the states lies in shells that aren't named, such as most elements' outer s, or in no orbital, as between the atoms. Most metals' empty p shells aren't projected on, so their neighbours' counts and shares take in part of that weight.", "These states are calculated without spin–orbit coupling, which would split W 5d.", "The remaining notes are on the crystal's structure and ground state.", "r²SCAN puts the magnetic metals Cr, Fe and Co too low in energy beside many of their compounds, so one that has been made can seem unstable, most of all where that element is among its competing phases.", "r²SCAN can give a metal moments that are too large, or that the real one lacks, and can choose the wrong order."], "structure": {"cell": {"a": 4.226, "c": 2.989}, "sites": [["W", "1a", 0, 0, 0], ["Cr", "1c", 0.5, 0.5, 0], ["Cr", "2e", 0, 0.5, 0.5]], "relaxed_in": "r²SCAN", "starting_structure": "a calculated one from the Alexandria database"}, "values": {"filled_shells": {"W 5d": {"electrons_per_atom": 5.0, "centre_eV": -2.91, "lower_mark_eV": -4.7, "upper_mark_eV": -1.1}, "Cr 3d": {"electrons_per_atom": 5.1, "centre_eV": -2.41, "lower_mark_eV": -4.2, "upper_mark_eV": -1.1}}, "states_at_the_fermi_level_per_eV_per_atom": 0.2, "mean_states_per_eV_per_atom_in_ranges_from_the_fermi_level": {"−1.5 to 0 eV": 0.79, "−0.3 to 0 eV": 0.23, "0 to 0.3 eV": 0.2, "0 to 1.5 eV": 1.16}, "shares_at_the_fermi_level_percent": {"Cr 3d": 53, "W 5d": 21, "the rest": 26}, "states_at_the_fermi_level_per_eV_per_atom_of_its_element": {"W 5d": 0.17, "Cr 3d": 0.15}}, "ground_state": {"method": "r²SCAN", "program": "our DFT code", "energy_above_hull_meV_per_atom": 136, "magnetic_order": "ferrimagnetic"}, "notes_on_the_results": {"notes": ["Within 1.5 eV of the Fermi level the density of states, per eV and atom and averaged over about 0.1 eV, is highest (2.57) at +1.15 eV. Within 1.5 eV of the Fermi level it is lowest (0.19) at +0.05 eV."]}, "run_times": {"this_property": ["Our DFT code, r²SCAN single point with density of states (4 atoms, 972 k-points, 5,632-point k-mesh for the density of states, spin-polarised): 2.4 min on 4 vCPUs (Intel Xeon)."]}}